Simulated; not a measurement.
{"formula": "CsTmMnCl6", "space_group": "P312", "property": "refractive index and optical absorption", "method": {"name": "r²SCAN+U+rVV10 by independent particles, moved to HSE06's gap, without excitons, local fields, phonons or spin–orbit coupling", "program": "our DFT code", "known_error": "We have no test on magnets or with 4f electrons held in the core, and in our tests on 54 other crystals with direct gaps over 1.2 eV, it missed the refractive index measured below the gap by 3% on average."}, "notes": ["In a magnet one shift for all transitions is crude, and those within an ion's own shell, which colour many such crystals, are missing. The 4f electrons of Tm are held in the core, so every transition from or to them is missing, and the real crystal can absorb light below these onsets.", "The onsets share the error of HSE06's gap. We have no test on such salts of divalent manganese, and in our tests on ten ionic halides without moments, to which it gave 4 to 6 eV, HSE06 was 1.1 to 2.6 eV narrower than the measured band gap.", "The remaining notes are on the crystal's structure and ground state.", "Tm is calculated as trivalent, with its 4f electrons held in the core, so their moment and levels are left out. Its PAW file is pslibrary's, regenerated with an added f projector that was set by agreement with VASP.", "Tm's empty 4f level may really lie below the conduction band, and narrow the gap.", "In our tests on five chlorides and bromides, the gap in r²SCAN with a U was up to 1.5 eV too narrow.", "r²SCAN+U+rVV10 can choose the wrong magnetic order, or give one to a crystal that really has none."], "caution": "The crystal's structure or ground state is in some doubt; see the notes after the results.", "structure": {"cell": {"a": 6.66, "c": 7.689}, "sites": [["Cs", "1a", 0, 0, 0], ["Tm", "1d", "1/3", "2/3", 0.5], ["Mn", "1f", "2/3", "1/3", 0.5], ["Cl", "6l", 0.3753, 0.0056, 0.3077]], "relaxed_in": "r²SCAN+U+rVV10 (U = 1.7 eV on Mn)", "starting_structure": "a calculated one from the Alexandria database"}, "values": {"refractive_index_at_long_wavelengths": 1.64, "electronic_permittivity": 2.7, "refractive_index_at_589_nm": 1.67, "refractive_index_at_589_nm_by_polarisation": {"across c": 1.67, "along c": 1.66}, "birefringence_at_long_wavelengths": 0.004, "birefringence_at_589_nm": 0.005, "abbe_number": 43, "onset_of_direct_absorption_at_1_per_μm_eV": 5.86, "onset_above_band_gap_eV": 0.32, "onset_of_direct_absorption_at_10_per_μm_eV": 6.83, "direct_absorption_at_589_nm_per_μm": 0, "efficiency_of_an_ideal_solar_cell_0.5_μm_thick_by_direct_absorption_percent": 0.0}, "ground_state": {"method": "r²SCAN+U+rVV10", "program": "our DFT code", "energy_above_hull_meV_per_atom": 32, "magnetic_order_without_4f_moments": "ferromagnetic", "kind_of_order_is_decided_in_this_method": false}, "notes_on_the_results": {"notes": ["Every transition is moved up by 0.83 eV, which makes the least direct gap 5.65 eV, as in HSE06. The band gap in HSE06 is 5.54 eV, and without a phonon or the flip of a spin nothing is absorbed between the two.", "The transition across r²SCAN+U+rVV10's least direct gap, at Γ, is weak: its Kane energy 2|p|²/m is 0.29 eV, as a mean over polarisations (0.44 across c and 0.00 along c). That is summed over the 2 transitions within about 0.03 eV of the lowest. The first transition at that point whose mean Kane energy is 1 eV or more lies 1.07 eV higher.", "Some polarisation reaches 1 per μm at 5.82 eV, and at 6.28 eV all of them do, a spread of 0.45 eV. By axis, it is first reached at 5.82 eV across c and 6.23 eV along c. In between, the strongest absorption falls back to 0.60 per μm, at 6.21 eV.", "Up to 13 eV, the mean ε₂, smoothed by 0.1 eV, has peaks of 3.4 at 7.5 eV and 3.5 at 9.9 eV.", "The remaining notes are on the crystal's structure and ground state.", "The magnetic order is undecided, since the lowest states are too close to rank with confidence.", "The gap depends on the order: in r²SCAN+U+rVV10 and on the same k-points, another state, with opposed spins and no net moment, has a gap that is 0.08 eV wider."]}, "run_times": {"this_property": ["Our DFT code, HSE06 single point with band energies (9 atoms, 3×3×3 k-mesh, bands at 6 k-points, spin-polarised): 2.3 min on 16 vCPUs (Intel Xeon).", "Our DFT code, r²SCAN+U+rVV10 single point with independent-particle optics (9 atoms, 192 k-points, 103 bands, k·p interpolation between the k-points, spin-polarised): 62 s on 16 vCPUs (Intel Xeon).", "Our DFT code, r²SCAN+U+rVV10 single point with independent-particle optics (9 atoms, 192 k-points, 1 k-point for the optics, 38 empty bands, spin-polarised): 70 s on 16 vCPUs (Intel Xeon).", "Together these used 72 vCPU-minutes."]}}